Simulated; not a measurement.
{"formula": "Ba3InSi", "space_group": "C2/m", "property": "magnetic moments under pressure", "method": {"name": "r²SCAN, from cells of slightly less and more volume with the shape and atoms relaxed, at 0 K", "program": "dft", "known_error": "In our tests of r²SCAN on three strongly magnetic metals, the net moment's fall with pressure was within 12% of the measured one in two of them, but three times too small in YFe₂, and in 29 crystals whose d ln m/d ln V was 1 or more, another meta-GGA found no magnetic order in half, and typically differed by a factor of two in the rest."}, "caution": "The crystal's structure or ground state is in some doubt; see the notes after the results.", "values": {"log_moment_slope_with_log_volume": 0.4, "hydrostatic_bulk_modulus_GPa": 15.3}, "structure": {"cell": {"a": 19.426, "b": 4.231, "c": 10.059, "beta": 95.29}, "sites": [["Ba", "4i", 0.0501, 0, 0.1822], ["Ba", "4i", 0.2448, 0, 0.802], ["Ba", "4i", 0.3931, 0, 0.4345], ["In", "4i", 0.3949, 0, 0.0778], ["Si", "4i", 0.2214, 0, 0.4519]], "relaxed_in": "r²SCAN", "starting_structure": "a calculated one from the Alexandria database"}, "ground_state": {"method": "r²SCAN", "program": "dft", "energy_above_hull_meV_per_atom": 102, "magnetic_order": "ferromagnetic", "kind_of_order_is_decided_in_this_method": false}, "notes_on_the_results": {"notes": ["With 2% less and more volume (steps of 0.02 in ln V), and the shape and atoms relaxed, in the same magnetic order, the pressure changes by +0.32 and −0.29 GPa, which is a bulk modulus of 15.3 GPa. Each 1% of volume changes a by 0.44%, b by 0.23% and c by 0.27%, and the angles too.", "The integral of the spin density's size, which is 0.18 μB per atom, changes by −0.92% when squeezed and by +0.67% when stretched, so d ln m/d ln V is 0.40. The net moment changes by −0.012 and +0.013 μB per formula unit.", "The remaining notes are on the crystal's structure and ground state.", "DFT often gives a metal weak moments that the real one lacks, so this one's may not be real."]}, "run_times": {"this_property": ["r²SCAN relaxation in a fixed cell, 9 runs (10 atoms, 240 k-points, spin-polarised): from 66 s (3 steps) to 1.9 min (4 steps) on 16 vCPUs (AMD EPYC), summing to 13 min."]}}